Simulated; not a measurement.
{"formula": "Ca2Ga2O5", "space_group": "Ima2", "property": "core-level shift in X-ray photoemission", "of": {"line": "Ca 2p", "reference": "calcium, in space group 225"}, "method": {"name": "r²SCAN without spin–orbit coupling, with a core electron taken out of one atom in a supercell of 144 atoms, and the valence electrons relaxed (ΔSCF). Our own script subtracts the reference crystal's result", "program": "VASP 6.6.1, with our DFT code and pydefect 0.10.1 for a charged supercell's images", "known_error": "In our tests on 16 lines of oxides with a gap, 11 shifts were 0.4 to 1.5 eV above the measured ones, by 1.1 on average, and the others, which were Ti's and those of the narrow-gap Bi₂O₂Se, were up to 0.8 below them."}, "notes": ["The hole leaves the supercell charged. The screening part includes a correction of +0.46 eV for its periodic images, with the electrons' permittivity of 3.6 to 3.7 that our DFT code gives in r²SCAN.", "Counted from the valence band's top, as the known error's measurements of such crystals are too, a shift tells as much of that top as of the atom's charge. Counted from the Fermi level, as most spectra are, the line would lie higher by up to that top's real distance from the conduction band. The top is r²SCAN's, whose error differs between kinds of state, so a small shift between two crystals with unlike tops may be the functional's.", "A positive shift is a higher binding energy than the reference's. The initial-state part is from the level's depth in the ground state, and the screening part is positive where the hole is screened less well than in the reference. Satellites, vibrations and surfaces are left out.", "The level's depth is from the crystal's own cell, and the screening part from two runs of the supercell with the same settings, with the hole and without. There the hole's atom is a species of its own, and the others may have softer PAW files.", "The reference was calculated at its measured structure.", "The remaining notes are on the crystal's structure and ground state.", "The gap in r²SCAN is typically 20 to 30% too narrow, by our tests."], "structure": {"cell": {"a": 14.581, "b": 5.57, "c": 5.351}, "sites": [["Ca", "8c", 0.1071, 0.0276, 0], ["Ga", "4a", 0, 0, 0.4884], ["Ga", "4b", 0.25, 0.5706, 0.0354], ["O", "4b", 0.25, 0.6238, 0.3855], ["O", "8c", 0.0142, 0.7458, 0.2401], ["O", "8c", 0.1411, 0.0702, 0.4581]], "relaxed_in": "r²SCAN", "starting_structure": "a calculated one from the Materials Project"}, "values": {"binding_energy_from_the_valence_band_top_eV": 344.49, "binding_energy_shift_eV": -1.71, "initial_state_part_eV": -4.3, "screening_part_eV": 2.59, "counted_from": "the valence band's top", "reference_counted_from": "the Fermi level"}, "ground_state": {"method": "r²SCAN", "program": "our DFT code", "energy_above_hull_meV_per_atom": 9, "magnetic_order": "none"}, "run_times": {"this_property": ["Our DFT code, r²SCAN DFPT permittivity and Born charges with their ground state (18 atoms, 120 k-points): 2.6 min on 16 vCPUs (AMD EPYC).", "pydefect, image-charge correction: 2 s on 4 vCPUs (AMD EPYC).", "Its runs, timed or not, include those on its reference."]}}